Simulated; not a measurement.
{"step": "CHC(CF3)O* → CC(CF3)O* + H*", "face": "Ru(0001)", "about": "Part of a network of reactions for the thermal atomic layer deposition of Ru on itself. The slab was cut from the crystal at rev-vdW-DF2's lattice (a = 2.711, c = 4.276 Å), and is 6.4 Å thick, with its lowest 50% of atoms held. In rev-vdW-DF2's tests of this slab with Cl, CO and an adatom, a finer k-mesh than the energies' moved an energy of adsorption by up to 0.01 eV (0.5%), a wider cell (where the site was the same) by 0.01 eV (0.6%), and more held layers by 0.07 eV (3.3%), where the percentages are of those energies' mean size.", "method": "Plane-wave PAW DFT in our DFT code. rev-vdW-DF2 made the structures and vibrations, from starts that learned potentials proposed, and r²SCAN+rVV10, optB88-vdW and RPBE are single points on those structures. optB88-vdW is close kin to rev-vdW-DF2, so their agreement shows little, and RPBE has no dispersion, so it binds large fragments too weakly. A star marks what is adsorbed. Each fragment is alone in its cell on a clean face, where a film that grows is crowded and rough. Energies are electronic, with no zero-point energy unless they say so. The slab is Ru64, with its lowest 32 atoms held, in a cell of 1.02 nm² by 25 Å, with a dipole correction. Its k-mesh is 2×2 shifted for structures and 3×3 shifted for energies, which are extrapolated from a Gaussian smearing of 0.2 eV. Each energy had a search for lower electronic states. rev-vdW-DF2's also tested for a magnet, and the other methods have spin only where it found one. Wavenumbers are with the slab held still, so by the reduced mass the stretch of a bond to one of its atoms is too low, by up to about half where that atom is much the lighter. Reactants and products are each at their lowest found, and apart, from runs that aren't among those timed here. Atoms count as bonded within 1.22 times the sum of their covalent radii plus 0.1 Å, and hollows of different stacking aren't told apart.", "search": "The learned potential PET-MAD began 18 scans and 40 guesses with the bonds half made, and refined the lowest, which it also tried at 24 other places. Another learned potential climbed from 32 copies of the lowest tops. DFT tried 2 of the lowest paths, and a lower one may exist. Moves between sites and conformers are taken to be faster than the step. One calculator jumped between all these structures, which is the likely cause of any warning on its trajectory's energy.", "known_errors": ["Against 15 barriers of small molecules on Ru, Rh, Ir and NiAl, derived from measurements (three are those of functionals that match molecular beams, one of them RPBE), the mean absolute error was 0.41 eV (46% of the mean size) in rev-vdW-DF2, 0.50 (55%) in r²SCAN+rVV10, 0.35 (39%) in optB88-vdW and 0.16 (18%) in RPBE. On average rev-vdW-DF2 put the 7 from the gas 0.56 eV (77%) too low, the 5 splittings on the surface 0.29 eV (31%) too low and the 3 recombinations 0.28 eV (22%) too high. In rev-vdW-DF2, 29 differences between them of over 0.2 eV (0.87 on average) were 58% off, and 86% had the right sign. So rev-vdW-DF2 missed our pass mark (0.2 eV and 25%, with differences under 50% off and 85% right in sign). RPBE met it. Trends between faces are barely tested. No measured case had a halogen, a precursor or a large ligand, or was on Mo or a silicide.", "A random 162 steps were searched again on PET-MAD alone, about three times as hard and from another seed. In rev-vdW-DF2 its top was over 0.1 eV lower (about 14% of a typical barrier) in 24, and that much higher in 11. Only 10 of the lower ones were converged saddles that lead to the products, and those were at most 0.5 eV lower.", "As a test of the program alone, VASP made r²SCAN+rVV10 single points on the same structures for 1099 steps of smaller fragments without spin. Its barriers differed from our DFT code's by a mean 0.004 eV (0.6% of their mean size), and by at most 0.03."], "outcome": "The top is a saddle that was converged on DFT's forces, with a negative curvature along its mode. DFT relaxations from its two sides gave the structures before and after it. Those could stop at 0.05 eV/Å, so either may be a shelf and no true minimum.", "top_above_the_reactants_eV": {"rev-vdW-DF2": 0.46, "r²SCAN+rVV10": 0.46, "optB88-vdW": 0.51, "RPBE": 0.5, "range": "0.05 eV, 10% of their mean size (0.05 eV without RPBE)"}, "reaction_energy_eV": {"rev-vdW-DF2": -0.16, "r²SCAN+rVV10": -0.21, "optB88-vdW": -0.11, "RPBE": -0.13, "range": "0.10 eV, 66% of their mean size (0.10 eV without RPBE)", "signs": "agree"}, "rates": {"about": "By transition-state theory, at kT/h over the highest in free energy of the top and the two sides, with no tunnelling, diffusion or count of equivalent paths. Where two fragments meet, a constant is per site, and is to be multiplied by both coverages. The adsorbate's atoms vibrate harmonically on a rigid slab, with imaginary modes and those under 50 cm⁻¹ raised to that, which understates the entropy of what is loosely bound.", "°C": [200, 300, 400], "forward": {"rev-vdW-DF2_zero_point_change_to_the_top_eV": -0.13, "rev-vdW-DF2_prefactor_over_the_top_at_300_°C_per_s": "7.8e+12", "log10_rate_constant_per_s": {"rev-vdW-DF2": [9.3, 10.0, 10.5], "r²SCAN+rVV10": [9.2, 9.9, 10.4], "optB88-vdW": [8.8, 9.6, 10.1], "RPBE": [8.8, 9.6, 10.2], "range": [0.5, 0.4, 0.4], "range_without_RPBE": [0.5, 0.4, 0.4]}}, "backward": {"rev-vdW-DF2_zero_point_change_to_the_top_eV": -0.02, "rev-vdW-DF2_prefactor_over_the_top_at_300_°C_per_s": "1.1e+13", "log10_rate_constant_per_s": {"rev-vdW-DF2": [6.6, 7.8, 8.6], "r²SCAN+rVV10": [6.1, 7.3, 8.2], "optB88-vdW": [6.6, 7.8, 8.6], "RPBE": [6.5, 7.7, 8.6], "range": [0.5, 0.5, 0.4], "range_without_RPBE": [0.5, 0.5, 0.4]}}}, "in_rev-vdW-DF2": {"apart": {"CHC(CF3)O*": "C to 3 Ru; C to 1 Ru; O to 1 Ru", "CC(CF3)O*": "C to 3 Ru; C to 1 Ru; O to 1 Ru", "H*": "H to 3 Ru"}, "along_the_path": {"before": {"eV_against_the_top_on_the_structures_mesh": -0.49, "parting_C1–H2_Å": 1.12, "bonded": "C to 3 Ru; C to 1 Ru; O to 1 Ru"}, "top": {"eV_against_the_top_on_the_structures_mesh": 0.0, "parting_C1–H2_Å": 1.64, "bonded": "C to 3 Ru; H to 1 Ru; C to 1 Ru; O to 1 Ru"}, "after": {"eV_against_the_top_on_the_structures_mesh": -0.62, "parting_C1–H2_Å": 3.25, "bonded": "C to 3 Ru; H to 3 Ru; C to 1 Ru; O to 1 Ru"}}, "at_the_top": {"bonds_to_the_slab_Å": {"C1–Ru(s)": [2.0, 2.04, 2.09], "H2–Ru(s)": [1.67], "C3–Ru(s)": [2.21], "O4–Ru(s)": [2.07]}, "own_bonds_Å": {"C1–C3": 1.45, "C3–O4": 1.34, "C3–C5": 1.52, "C5–F6": 1.36, "C5–F7": 1.35, "C5–F8": 1.35}, "bader_charge_e": -1.01, "bader_charges_e": {"C1": -0.45, "H2": -0.02, "C3": 0.57, "O4": -0.98, "C5": 1.76, "F6": -0.64, "F7": -0.61, "F8": -0.63}, "work_function_eV": {"clean": 5.3, "with_it": 5.73}, "d_band_centre_of_the_bonded_atoms_when_clean_eV": -1.46, "largest_move_of_a_slab_atom_Å": 0.13, "wavenumbers_cm-1": "854i 42 53 61 139 179 218 256 368 374 433 459 493 532 618 626 663 779 1067 1077 1086 1139 1259 1800", "structure_Å": "C1 0.00 0.00 1.28; H2 -0.18 1.54 1.79; C3 -0.74 -0.99 2.05; O4 -0.34 -2.27 2.04; C5 -1.60 -0.63 3.25; F6 -2.07 0.64 3.19; F7 -0.89 -0.75 4.40; F8 -2.67 -1.46 3.35; Ru(s) -1.49 -0.69 -0.01; Ru(s) -0.07 1.69 0.13; Ru(s) 1.40 -0.69 0.02; Ru(s) -0.07 -2.98 0.11"}}, "run_times": ["a search for a fragment's poses with the learned potential PET-MAD (72 atoms): 627 s on 16 vCPUs (Intel Xeon).", "a search for a step's saddles with the learned potential PET-MAD (72 atoms): 386 s on 16 vCPUs (Intel Xeon).", "rev-vdW-DF2 search for a saddle and its ends in our DFT code, with the learned potential PET-MAD choosing the steps (72 atoms): 676 s on 16 vCPUs (Intel Xeon).", "rev-vdW-DF2 relaxation of a slab in our DFT code (64 atoms): 29 s on 16 vCPUs (AMD EPYC).", "rev-vdW-DF2 single point on a slab in our DFT code, with a search for lower electronic states, 3 runs (64 to 72 atoms): 18 to 319 s each on 16 vCPUs (AMD EPYC).", "r²SCAN+rVV10 single point on a slab in our DFT code, with a search for lower electronic states, 2 runs (64 to 72 atoms): 115 to 565 s each on 16 vCPUs (AMD EPYC, Intel Xeon).", "optB88-vdW single point on a slab in our DFT code, with a search for lower electronic states, 2 runs (64 to 72 atoms): 35 to 52 s each on 16 vCPUs (AMD EPYC).", "RPBE single point on a slab in our DFT code, with a search for lower electronic states, 2 runs (64 to 72 atoms): 31 to 40 s each on 16 vCPUs (AMD EPYC).", "searches for saddles and their ends with a learned potential, and not DFT (72 atoms): 18 s on one shared H100.", "rev-vdW-DF2 force constants of an adsorbate by finite differences in our DFT code, 2 runs (72 atoms): 427 to 737 s each on 16 vCPUs (AMD EPYC)."]}